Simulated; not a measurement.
{"formula": "LaZn3As3", "space_group": "Pnma", "property": "point defect", "of": {"defect": "As vacancy", "site": ["As", "4c", 0.138, 0.25, 0.5664]}, "method": {"name": "r²SCAN supercell at one k-point, searched from several starting structures in PBEsol, corrected for its size, and set against HSE06's band edges", "program": "VASP 6.6.1, with our DFT code for the band edges and the permittivity, and pydefect 0.10.1 for the correction", "known_error": "Seven anion vacancies' levels were 0.6 eV from measured ones on average; formation energies were 0.5 eV off for Schottky and Frenkel pairs, nearly all in halides, and a like calculation of neutral oxygen vacancies was 0.8 eV off."}, "caution": "Some of these results are doubtful; see the notes after them.", "values": {"host_band_gap_eV": 0.44, "stable_charges": [1, 0], "further_charges_may_be_stable": true, "transition_levels": [{"charges": "+1/0", "above_valence_band_eV": 0.44, "below_conduction_band_eV": 0.01, "kind": "shallow donor"}], "formation_energy_with_fermi_level_at_valence_band_top_eV": {"+1": 1.19, "0": 1.63}, "formation_energy_with_fermi_level_in_mid_gap_eV": 1.41, "growth_for_these_energies": {"favours_the_defect": "most", "chemical_potentials_from_elements_at_0_K_eV": {"As": -0.63}, "in_equilibrium_with": ["solid LaAs from the Materials Project", "solid LaZn₁₃ from the Materials Project"]}, "opposite_growth": {"chemical_potentials_from_elements_at_0_K_eV": {"As": -0.16}, "in_equilibrium_with": ["solid LaAs from the Materials Project", "solid ZnAs₂ from the Materials Project"], "adds_to_formation_energy_eV": 0.47}}, "structure": {"cell": {"a": 12.613, "b": 4.1, "c": 11.563}, "sites": [["La", "4c", 0.1622, 0.25, 0.0602], ["Zn", "4c", 0.0511, 0.25, 0.7655], ["Zn", "4c", 0.2211, 0.25, 0.3485], ["Zn", "4c", 0.4339, 0.25, 0.9643], ["As", "4c", 0.138, 0.25, 0.5664], ["As", "4c", 0.3543, 0.25, 0.7634], ["As", "4c", 0.4139, 0.25, 0.382]], "relaxed_in": "r²SCAN", "starting_structure": "a measured one from the Crystallography Open Database"}, "ground_state": {"method": "r²SCAN", "program": "our DFT code", "energy_above_hull_meV_per_atom": 0, "magnetic_order": "none"}, "notes_on_the_results": {"notes": ["Charges from +3 to +1 were calculated, in a supercell of 84 atoms whose images lie 11.6 Å apart. There, at one mean-value k-point, away from Γ, VASP relaxed seven defect structures with PBEsol, and then, with r²SCAN, the best at each charge that the defect held. A relaxation stops, often at its first step in the second functional, once it is predicted to gain under 4 meV more in the first or 8 meV in the second, and that gain is counted. One that runs out of steps may have up to 50 meV left. The size correction (after Kumagai and Oba) uses a static permittivity of 23 to 32 by axis, from our DFT code's perturbation theory with r²SCAN. That functional gives this crystal a direct gap of only 0.50 eV, so the permittivity is a rough one, from a coarse k-mesh that avoids the points of high symmetry. Of three sites it is on the one that is lowest at a charge of +3, by 0.20 and 0.35 eV in PBEsol. Its other charges were started only there, and on another site its levels may differ.", "Aligned by the mean electrostatic potential, HSE06's valence-band top lies 0.08 eV below r²SCAN's, and its conduction-band bottom 0.02 eV above r²SCAN's, whose gap is 0.35 eV with the supercell's settings. Unless it is said below, a deep level stays put while those edges move, so its depth changes by that edge's shift.", "The level (+1/0) is shallow: no supercell had that charge, and a hydrogen-like model with a calculated band mass of 0.35 free-electron masses binds it by under 0.01 eV.", "At a charge of +1, its 5 nearest Zn (at first 2.53 to 2.73 Å away) move by up to 0.3 Å outwards and 0.3 Å inwards.", "Much of the conduction-band bottom lies on La, whose 4f levels r²SCAN misplaces, so the defect's levels are less sure than usual. No run was made at a charge of 0, so a deeper state there isn't ruled out. No run was made at a negative charge, since the search stops where PBEsol shows no level of the defect's own for more electrons, so such a state isn't ruled out.", "Another form of this crystal is 3 meV per atom lower, so this one may be unstable to a distortion that this supercell can't hold.", "The remaining notes are on the crystal's structure and ground state.", "In r²SCAN, a gap as narrow as this crystal's is often half the real one, or less."]}, "run_times": {"this_property": ["Our DFT code, r²SCAN single point (28 atoms, 20 k-points): 16 s on 4 vCPUs (Intel Xeon 6975P-C).", "Our DFT code, HSE06 single point with band energies (28 atoms, 24 k-points, bands at 1 k-point): 7.1 min on 32 vCPUs (Intel Xeon).", "Our DFT code, r²SCAN single point with band energies (28 atoms, 32 k-points, bands at 4 k-points): 42 s on 4 vCPUs (Intel Xeon).", "Our DFT code, r²SCAN DFPT permittivity and Born charges with their ground state (28 atoms, 12 k-points): 12 min on 16 vCPUs (Intel Xeon).", "Our DFT code, r²SCAN DFPT Γ-point phonons with their ground state (28 atoms, 12 k-points): 39 min on 16 vCPUs (Intel Xeon).", "pydefect, finite-size charge corrections, 8 runs: 2 to 3 s each on 4 vCPUs, summing to 21 s.", "Its runs, timed or not, include those on the perfect crystal, and any on an element, but not those behind its hull of competing phases."]}}